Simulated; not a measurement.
{"formula": "K2CoO2", "space_group": "P2_1/c", "property": "phonon spectrum", "method": {"name": "harmonic phonons by finite displacements in r²SCAN+U", "program": "The DFT code for the forces and phonopy 4.13 for the interpolation, with our own scripts for the force constants and sums", "known_error": "In our tests of r²SCAN on magnetic insulators, mostly with a U, the highest optical frequency at Γ, without any longitudinal shift, was typically 1% from the measured one and at worst 35% (17 crystals), and the entropy, which lacks the spins' part, up to 22% too low (4)."}, "notes": ["The force constants are from frozen waves at 8 distinct wavevectors, on a superlattice that is at least 13 Å across.", "The LO–TO splitting is from Born charges and ε∞ found by perturbation theory with PBEsol+U, on the crystal as relaxed in PBEsol+U, with a U of 3.32 eV on Co, so the longitudinal modes and the highest frequency are less sure than the rest.", "The optical frequencies at Γ are without the shift of the longitudinal modes.", "The sums over the modes are given whether or not the crystal survives to each temperature, and leave out anharmonicity, thermal expansion and the spins' part.", "An instability between the calculated wavevectors could be missed, as could a weak one to a uniform strain.", "The Debye temperature is that of a Debye spectrum with the same mean frequency, and can lie far from the usual one, which rests on the sound waves.", "The dispersion's lines are in the reciprocal axes of the conventional cell, and run from Γ up to the wave that doubles the primitive cell. A point with * is interpolated, which is least sure for the lowest branches, and can make a real mode imaginary. At ζ = 0 the longitudinal modes have their shift for that direction.", "Wavevectors q are in the reciprocal axes of the conventional cell.", "The remaining notes are on the crystal's structure and ground state.", "In our tests on oxides, the gap in r²SCAN with a U missed measured ones by 0.5 eV on average, and was about as often too wide as too narrow.", "r²SCAN+U can choose the wrong magnetic order, or give one to a crystal that really has none."], "caution": "The crystal's structure or ground state is in some doubt; see the notes after the results.", "structure": {"cell": {"a": 6.532, "b": 9.474, "c": 6.896, "beta": 116.74}, "sites": [["K", "4e", 0.2172, 0.0851, 0.3968], ["K", "4e", 0.2508, 0.7375, 0.6392], ["Co", "4e", 0.3025, 0.0677, 0.9045], ["O", "4e", 0.0447, 0.1518, 0.7253], ["O", "4e", 0.4885, 0.0175, 0.1962]], "relaxed_in": "r²SCAN+U (U = 2.3 eV on Co)", "starting_structure": "a calculated one from the Materials Project"}, "values": {"has_imaginary_modes": false, "highest_frequency_cm-1": 745, "optical_frequencies_at_gamma_cm-1": [54, 71, 74, 75, 78, 90, 95, 97, 99, 99, 108, 110, 111, 112, 121, 126, 131, 136, 141, 146, 147, 150, 151, 152, 152, 159, 162, 163, 166, 170, 174, 176, 183, 194, 202, 207, 214, 222, 225, 231, 232, 234, 249, 258, 265, 376, 378, 428, 429, 527, 533, 570, 575, 672, 691, 693, 698], "highest_longitudinal_frequency_at_gamma_cm-1": 745, "frequencies_at_zone_boundary_cm-1": {"q = (0, 1/2, 0)": [32, 32, 44, 44, 73, 73, 81, 81, 90, 90, 98, 98, 103, 103, 104, 104, 120, 120, 129, 129, 135, 135, 140, 140, 147, 147, 158, 158, 164, 164, 171, 171, 176, 176, 184, 184, 200, 200, 210, 210, 226, 226, 230, 230, 241, 241, 278, 278, 377, 377, 431, 431, 532, 532, 572, 572, 690, 690, 696, 696], "q = (0, 0, 1/2)": [48, 48, 63, 63, 86, 86, 87, 87, 99, 99, 104, 104, 107, 107, 114, 114, 120, 120, 129, 129, 136, 136, 138, 138, 142, 142, 150, 150, 158, 158, 164, 164, 175, 175, 175, 175, 203, 203, 216, 216, 225, 225, 227, 227, 239, 239, 263, 263, 383, 383, 447, 447, 542, 542, 570, 570, 688, 688, 710, 710], "q = (1/2, 0, 1/2)": [52, 52, 63, 63, 85, 85, 90, 90, 94, 94, 101, 101, 108, 108, 109, 109, 121, 121, 125, 125, 127, 127, 138, 138, 147, 147, 153, 153, 160, 160, 164, 164, 169, 169, 182, 182, 194, 194, 220, 220, 223, 223, 232, 232, 240, 240, 265, 265, 386, 386, 462, 462, 534, 534, 568, 568, 680, 680, 702, 702], "q = (1/2, 0, 0)": [57, 58, 62, 65, 68, 75, 80, 80, 86, 93, 96, 96, 100, 102, 102, 112, 113, 119, 126, 126, 132, 134, 134, 136, 146, 150, 154, 161, 162, 162, 164, 168, 170, 171, 179, 189, 196, 197, 205, 216, 219, 222, 225, 234, 251, 261, 263, 263, 375, 377, 429, 430, 532, 549, 571, 577, 676, 695, 698, 741], "q = (1/2, 1/2, 0)": [57, 57, 66, 66, 71, 71, 84, 84, 90, 90, 98, 98, 101, 101, 110, 110, 113, 113, 121, 121, 134, 134, 143, 143, 148, 148, 150, 150, 162, 162, 168, 168, 175, 175, 176, 176, 195, 195, 212, 212, 223, 223, 238, 238, 247, 247, 263, 263, 376, 376, 430, 430, 541, 541, 574, 574, 680, 680, 722, 722], "q = (1/2, 1/2, 1/2)": [58, 58, 68, 68, 68, 68, 95, 95, 99, 99, 110, 110, 110, 110, 113, 113, 116, 116, 122, 122, 125, 125, 135, 135, 139, 139, 154, 154, 159, 159, 167, 167, 176, 176, 178, 178, 195, 195, 221, 221, 225, 225, 226, 226, 246, 246, 263, 263, 387, 387, 458, 458, 534, 534, 567, 567, 680, 680, 702, 702], "q = (0, 1/2, 1/2)": [64, 64, 66, 66, 70, 70, 87, 87, 99, 99, 107, 107, 111, 111, 115, 115, 117, 117, 130, 130, 130, 130, 138, 138, 145, 145, 146, 146, 161, 161, 165, 165, 171, 171, 180, 180, 197, 197, 213, 213, 225, 225, 234, 234, 240, 240, 261, 261, 384, 384, 446, 446, 542, 542, 569, 569, 688, 688, 708, 708]}, "dispersion_cm-1": {"(ζ, 0, 0)": {"ζ = 0": [0, 0, 0, 54, 71, 74, 75, 78, 90, 95, 97, 99, 99, 108, 110, 111, 112, 125, 126, 133, 136, 141, 146, 147, 151, 152, 152, 152, 159, 163, 166, 170, 174, 176, 183, 186, 194, 203, 207, 216, 222, 225, 231, 232, 234, 249, 258, 277, 376, 378, 429, 429, 527, 539, 570, 575, 672, 693, 698, 739], "ζ = 1/4*": [30, 35, 56, 57, 73, 74, 79, 85, 85, 93, 95, 98, 99, 103, 104, 108, 108, 122, 124, 133, 134, 136, 146, 148, 148, 152, 153, 156, 157, 162, 166, 169, 174, 175, 176, 185, 195, 198, 209, 216, 223, 227, 227, 231, 243, 249, 261, 273, 375, 377, 429, 430, 530, 544, 571, 576, 674, 694, 698, 740], "ζ = 1/2": [57, 58, 62, 65, 68, 75, 80, 80, 86, 93, 96, 96, 100, 102, 102, 112, 113, 119, 126, 126, 132, 134, 134, 136, 146, 150, 154, 161, 162, 162, 164, 168, 170, 171, 179, 189, 196, 197, 205, 216, 219, 222, 225, 234, 251, 261, 263, 263, 375, 377, 429, 430, 532, 549, 571, 577, 676, 695, 698, 741]}, "(0, ζ, 0)": {"ζ = 0": [0, 0, 0, 54, 71, 74, 75, 78, 90, 95, 97, 99, 99, 108, 110, 112, 112, 121, 126, 131, 138, 141, 146, 147, 150, 152, 152, 154, 159, 162, 166, 170, 174, 176, 179, 185, 202, 204, 207, 214, 222, 225, 231, 232, 235, 258, 265, 279, 376, 378, 428, 432, 529, 533, 570, 575, 690, 691, 693, 698], "ζ = 1/4*": [16, 22, 38, 46, 64, 77, 77, 84, 92, 94, 95, 100, 101, 103, 109, 114, 114, 119, 124, 131, 134, 138, 140, 145, 149, 151, 155, 158, 161, 166, 167, 172, 173, 178, 179, 186, 200, 202, 208, 212, 224, 226, 230, 231, 237, 250, 272, 280, 376, 378, 429, 432, 530, 533, 570, 574, 690, 690, 694, 698], "ζ = 1/2": [32, 32, 44, 44, 73, 73, 81, 81, 90, 90, 98, 98, 103, 103, 104, 104, 120, 120, 129, 129, 135, 135, 140, 140, 147, 147, 158, 158, 164, 164, 171, 171, 176, 176, 184, 184, 200, 200, 210, 210, 226, 226, 230, 230, 241, 241, 278, 278, 377, 377, 431, 431, 532, 532, 572, 572, 690, 690, 696, 696]}, "(0, 0, ζ)": {"ζ = 0": [0, 0, 0, 54, 71, 74, 75, 78, 90, 95, 97, 99, 99, 108, 110, 111, 112, 121, 126, 131, 136, 141, 146, 147, 151, 152, 152, 159, 161, 163, 166, 170, 174, 176, 179, 183, 194, 204, 207, 222, 225, 231, 232, 234, 236, 249, 258, 268, 376, 378, 429, 453, 527, 548, 570, 575, 672, 693, 698, 726], "ζ = 1/4*": [24, 32, 59, 67, 76, 76, 77, 81, 89, 94, 98, 105, 109, 110, 111, 114, 114, 120, 124, 131, 133, 135, 144, 145, 146, 149, 153, 158, 162, 162, 165, 166, 173, 174, 177, 178, 196, 202, 215, 222, 225, 227, 227, 232, 236, 246, 258, 266, 379, 381, 437, 452, 533, 547, 569, 573, 676, 693, 702, 721], "ζ = 1/2": [48, 48, 63, 63, 86, 86, 87, 87, 99, 99, 104, 104, 107, 107, 114, 114, 120, 120, 129, 129, 136, 136, 138, 138, 142, 142, 150, 150, 158, 158, 164, 164, 175, 175, 175, 175, 203, 203, 216, 216, 225, 225, 227, 227, 239, 239, 263, 263, 383, 383, 447, 447, 542, 542, 570, 570, 688, 688, 710, 710]}}, "density_of_states": {"bin_width_cm-1": 40, "percent_of_modes": [1, 9, 19, 18, 15, 11, 6, 0, 0, 3, 1, 2, 0, 3, 3, 0, 1, 5, 1]}, "mean_frequency_cm-1": 229, "mean_frequency_by_element_cm-1": {"K": 131, "Co": 201, "O": 341}, "debye_temperature_of_the_mean_frequency_K": 440, "widest_gap_cm-1": 95, "branch_groups": [{"branches": 48, "range_cm-1": [0, 280], "kinetic_energy_percent": {"K": 50, "O": 29, "Co": 21}}, {"branches": 2, "range_cm-1": [375, 387], "kinetic_energy_percent": {"O": 93}}, {"branches": 2, "range_cm-1": [428, 478], "kinetic_energy_percent": {"O": 80, "Co": 19}}, {"branches": 2, "range_cm-1": [527, 549], "kinetic_energy_percent": {"O": 88, "Co": 12}}, {"branches": 2, "range_cm-1": [566, 577], "kinetic_energy_percent": {"O": 95}}, {"branches": 4, "range_cm-1": [672, 745], "kinetic_energy_percent": {"O": 78, "Co": 22}}], "zero_point_energy_meV_per_atom": 42.6, "vibrational_free_energy_meV_per_atom": {"50 K": 42, "100 K": 39, "200 K": 21, "298 K": -6, "600 K": -129, "1000 K": -350}, "vibrational_entropy_J_per_K_mol_atoms": {"50 K": 3.2, "100 K": 10.4, "200 K": 22.2, "298 K": 30.5, "600 K": 46.6, "1000 K": 59.1}, "isochoric_heat_capacity_J_per_K_mol_atoms": {"50 K": 6.7, "100 K": 14.0, "200 K": 19.6, "298 K": 21.9, "600 K": 24.0, "1000 K": 24.6}, "isochoric_specific_heat_at_298_K_J_per_g_K": 0.647, "mean_on_site_force_constant_N_per_m": {"K": 44, "Co": 245, "O": 148}, "rms_displacement_along_one_axis_at_298_K_Å": {"K": 0.138, "Co": 0.116, "O": 0.137}, "rms_displacement_along_one_axis_at_0_K_Å": {"K": 0.062, "Co": 0.049, "O": 0.07}, "rms_displacement_by_axis_at_298_K_Å": {"K": {"a": 0.141, "b": 0.135, "c": 0.142}, "Co": {"a": 0.115, "b": 0.115, "c": 0.124}, "O": {"a": 0.136, "b": 0.15, "c": 0.133}}}, "ground_state": {"method": "r²SCAN+U", "program": "dft", "energy_above_hull_meV_per_atom": 7, "magnetic_order": "antiferromagnetic"}, "notes_on_the_results": {"notes": ["The zone's boundary is listed only where a wave doubles the cell. The softest mode there has 46% of its kinetic energy on K, 36% on Co and 19% on O, and moves the atoms mostly along c.", "The forces are those of its calculated antiferromagnetic order at 0 K.", "The remaining notes are on the crystal's structure and ground state.", "The lowest calculated mixture of competing phases rests on the fitted energy of Co, with which that metal's compounds are usually off by 0.1 eV for each of its atoms, and seldom by over 0.3. Alloys and other metal-rich compounds of Co are left out in r²SCAN+U, and one of them might lower the mixture."]}, "run_times": {"this_property": ["r²SCAN+U single point, 139 runs (spin-polarised): from 27 s (20 atoms, 4×4×4 k-mesh) to 1.9 min (40 atoms, 32 k-points) on 16 vCPUs (AMD EPYC), summing to 3.0 h.", "PBEsol+U single point, 4 runs (20 atoms, spin-polarised): from 19 s (20 k-points, light settings) to 34 s (24 k-points) on 4 vCPUs (AMD EPYC), summing to 1.8 min.", "PBEsol+U single point (20 atoms, 96 k-points, spin-polarised): 26 s on 16 vCPUs (AMD EPYC).", "PBEsol+U search for the lowest filling of the orbitals, 2 runs (20 atoms, spin-polarised, light settings): 24 s (10 k-points) and 47 s (8 k-points) on 4 vCPUs (AMD EPYC).", "PBEsol+U relaxation (20 atoms, 24 k-points, spin-polarised, 6 steps): 20 s on 16 vCPUs (AMD EPYC).", "PBEsol+U single point with band energies, 2 runs (20 atoms, 96 k-points, spin-polarised): 30 s (bands at 20 k-points) and 53 s (bands at 77 k-points) on 16 vCPUs (AMD EPYC).", "PBEsol+U DFPT permittivity and Born charges with their ground state (20 atoms, 48 k-points, further k-points of its own for the field's response, spin-polarised): 1.8 min on 16 vCPUs (AMD EPYC).", "phonopy, phonon spectrum and thermal properties from given force constants (20 atoms): 5 s on 4 vCPUs (AMD EPYC).", "phonopy, phonon density of states from given force constants (20 atoms): 3 s on 4 vCPUs (AMD EPYC).", "phonopy, phonon dispersion from given force constants (20 atoms): 2 s on 4 vCPUs (AMD EPYC).", "Together these used 49 vCPU-hours."]}}